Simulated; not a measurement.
{"formula": "CrMn2Pd9", "space_group": "P4/mmm", "property": "orbital make-up of the electronic states", "method": {"name": "r²SCAN, with Löwdin's projections of the states", "program": "our DFT code", "known_error": "In our tests on 61 crystals, our DFT code and VASP agreed within 0.05 eV on a centre and 1 point on a share nine times in ten, but another choice of orbitals often changes a share by 10 to 60% of itself, and typically moves a centre by 0.1 eV, or by 0.3 for an early metal's d and 0.7 for a metal's p."}, "notes": ["Our DFT code projects the states on free atoms' orbitals, made orthogonal by Löwdin's method, and our own script averages over energy, so counts and shares are approximate.", "A shell's centre is the mean energy of the middle 80% of its filled states, over all its element's atoms, and its marks are the means around their 10% and 90% points. Its count includes its share of the bonds, so a formally empty shell has one too.", "Energies are from the Fermi level, and states are counted down to −12 eV, or −17 for Cr 3d. A shell may have gaps between its marks, so its centre is a mean and needn't be a level. Weight in a distant band can pull a mark far out, and the centre too.", "Densities of states are of both spins, and are converged to about 5%, except beside narrow peaks and in dips. Those at the Fermi level are averaged over about 0.1 eV, so beside a steep edge they take in its tail.", "The rest of the states lies in shells that aren't named, such as most elements' outer s, or in no orbital, as between the atoms. Most metals' empty p shells aren't projected on, so their neighbours' counts and shares take in part of that weight.", "The remaining notes are on the crystal's structure and ground state.", "r²SCAN puts the magnetic metals Cr, Fe and Co too low in energy beside many of their compounds, so one that has been made can seem unstable, most of all where that element is among its competing phases.", "r²SCAN can give a metal moments that are too large, or that the real one lacks, and can choose the wrong order."], "structure": {"cell": {"a": 3.896, "c": 11.712}, "sites": [["Cr", "1a", 0, 0, 0], ["Mn", "2g", 0, 0, 0.3336], ["Pd", "1c", 0.5, 0.5, 0], ["Pd", "2e", 0, 0.5, 0.5], ["Pd", "2h", 0.5, 0.5, 0.3328], ["Pd", "4i", 0, 0.5, 0.1654]], "relaxed_in": "r²SCAN", "starting_structure": "a calculated one from the Alexandria database"}, "values": {"filled_shells": {"Cr 3d": {"electrons_per_atom": 4.8, "centre_eV": -1.87, "lower_mark_eV": -4.3, "upper_mark_eV": -0.3}, "Mn 3d": {"electrons_per_atom": 5.4, "centre_eV": -3.14, "lower_mark_eV": -4.8, "upper_mark_eV": -1.2}, "Pd 4d": {"electrons_per_atom": 9.4, "centre_eV": -2.73, "lower_mark_eV": -4.7, "upper_mark_eV": -0.7}}, "states_at_the_fermi_level_per_eV_per_atom": 0.94, "mean_states_per_eV_per_atom_in_ranges_from_the_fermi_level": {"−1.5 to 0 eV": 1.37, "−0.3 to 0 eV": 1.25, "0 to 0.3 eV": 0.6, "0 to 1.5 eV": 0.37}, "shares_at_the_fermi_level_percent": {"Pd 4d": 75, "Cr 3d": 12, "Mn 3d": 3, "the rest": 11}, "states_at_the_fermi_level_per_eV_per_atom_of_its_element": {"Cr 3d": 1.32, "Mn 3d": 0.15, "Pd 4d": 0.94}}, "ground_state": {"method": "r²SCAN", "program": "our DFT code", "energy_above_hull_meV_per_atom": 7, "magnetic_order": "antiferromagnetic"}, "notes_on_the_results": {"notes": ["Within 1.5 eV of the Fermi level the density of states, per eV and atom and averaged over about 0.1 eV, is highest (2.09) at the lower end of that range. Within 1.5 eV of the Fermi level it is lowest (0.17) at +1.30 eV."]}, "run_times": {"this_property": ["Our DFT code, r²SCAN single point with density of states (24 atoms, 147 k-points, 864-point k-mesh for the density of states, spin-polarised): 3.5 min on 16 vCPUs (Intel Xeon)."]}}